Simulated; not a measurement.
{"formula": "ZrO2", "space_group": "Pca2_1", "property": "point defect", "of": {"defect": "interstitial Cr"}, "method": {"name": "HSE06 supercell at one k-point, with the atoms relaxed from where r²SCAN left them after a search in PBEsol, and corrected for its size", "program": "VASP 6.6.1, with our DFT code for the band gap and the permittivities, and pydefect 0.10.1 for the correction", "known_error": "Twelve levels of V to Ni in five semiconductors, none an oxide or halide, lay 0.2 eV too near the valence band on average and up to 0.75; those tests had no relaxation in the hybrid. This method failed a later check on impurities of many sorts, though it would have passed without the cases in Ge. It missed 11 of 52 measured levels, and we allowed at most a fifth. With each missed one put at a band edge, it was off by 17% of the gap on average, and a guess of mid-gap by 24%. That leaves out 54 more, which it hadn't settled or hadn't been run for. Of the 33 in hosts other than Ge it missed 2, and was off by 9%, against that guess's 24%."}, "notes": ["Charges from +6 to 0 were calculated, in a supercell of 96 atoms whose images lie 10.6 Å apart. There, at one mean-value k-point, away from Γ, VASP relaxed 52 defect structures with PBEsol, and then, with r²SCAN, the best at each charge that the defect held. A relaxation stops, often at its first step in the second functional, once it is predicted to gain under 4 meV more in the first or 8 meV in the second, and that gain is counted. One that runs out of steps may have up to 50 meV left. The size correction (after Kumagai and Oba) uses a static permittivity of 22 to 28 by axis.", "Only its likeliest places were calculated, so a lower one may have been missed. Only the nearest neighbours are listed, so longer bonds may be left out.", "The remaining notes are on the crystal's structure and ground state.", "The gap in r²SCAN is typically 20 to 30% too narrow, by our tests."], "caution": "Some of these results are doubtful; see the notes after them.", "structure": {"cell": {"a": 5.287, "b": 5.073, "c": 5.098}, "sites": [["Zr", "4a", 0.0306, 0.2336, 0], ["O", "4a", 0.1342, 0.4323, 0.3582], ["O", "4a", 0.2294, 0.9637, 0.7512]], "relaxed_in": "r²SCAN", "starting_structure": "a calculated one from the Materials Project"}, "values": {"stable_charges": null, "transition_levels": null}, "ground_state": {"method": "r²SCAN", "program": "our DFT code", "energy_above_hull_meV_per_atom": 17, "magnetic_order": "none"}, "notes_on_the_results": {"notes": ["The defect's levels aren't settled, since at a charge of +6 the whole cell rearranged. Started from the same rearrangement, the perfect supercell gains nothing that matters in PBEsol, so the rearrangement is the defect's own, and reaches too far for this cell. The study goes on without counting those runs of the defect, so none of the numbers below is settled.", "VASP then relaxed the perfect cell and eight of the defect's structures in HSE06, on the same lattice. The perfect cell's atoms moved by up to 0.02 Å, which gained 0.04 eV, and the defect's structures were given the same moves beforehand. The valence-band top is the perfect cell's highest level, moved by r²SCAN's step from its k-point to the true top. The gap of 5.51 eV is HSE06's by our DFT code on r²SCAN's structure, plus the 0.01 eV by which relaxing widened it at the cell's k-point.", "As the Fermi level rises through the gap, the defect's charge goes from +6 to +4, then +3, then +2, then +1, then 0. (+6/+4) lies 0.17 eV above the valence-band top and 5.34 eV below the conduction-band bottom. It takes more than one electron at once, but there the charge +5 lies 0.04 eV higher, so near that a negative U isn't shown. (+4/+3) lies 0.87 eV above the valence-band top and 4.63 eV below the conduction-band bottom. (+3/+2) lies 3.62 eV above the valence-band top and 1.88 eV below the conduction-band bottom. (+2/+1) lies 3.95 eV above the valence-band top and 1.55 eV below the conduction-band bottom. (+1/0) lies 4.59 eV above the valence-band top and 0.92 eV below the conduction-band bottom.", "Counting from the valence-band top, the study from r²SCAN's energies, in HSE06's gap of 5.50 eV on r²SCAN's structure, has (+6/+5) at 0.19 eV; (+5/+4) at 0.64 eV; (+4/+3) at 1.18 eV; (+3/+2) at 3.55 eV; (+2/+1) at 3.71 eV; (+1/0) at 4.28 eV.", "At a charge of +4, with two unpaired electrons and 94% of the atoms' spin on one Cr, it has 6 O at 1.81 to 1.96 Å, and one O atom has moved 0.8 Å towards it. At a charge of +3, with three unpaired electrons and 95% of the atoms' spin on one Cr, it has 6 O at 1.89 to 1.98 Å, and one O atom has moved 0.7 Å towards it. At a charge of +2, with two unpaired electrons and 91% of the atoms' spin on one Cr, it has 6 O at 1.93 to 2.08 Å. At a charge of +6, with two unpaired electrons and 80% of the atoms' spin on one Cr and one O, it has 6 O at 1.71 to 1.91 Å, and one O atom has moved 0.8 Å towards it. At a charge of +1, with one unpaired electron and 84% of the atoms' spin on one Cr, it has 6 O at 1.95 to 2.16 Å.", "The defect's own relaxation in HSE06 gained 0.16 eV at +6, 0.06 eV at +5, 0.04 eV at +4, 0.04 eV at +3, 0.04 eV at +2, 0.02 eV at +1 and 0.02 eV at 0.", "At a charge of +2 the defect can capture a hole from the valence-band top, which frees 3.62 eV. Its luminescence isn't settled, since its levels aren't, so these numbers are only for information. The atoms then move, by 3.0 amu^½ Å in mass-weighted distance, and give 1.05 eV to phonons, so the emission peaks at 2.57 eV. Of that relaxation, 0.36 eV is the correction for the cell's size, mostly for the ions' polarisation beyond it. The motion and its forces are only those within the cell. By the forces that set off that motion, the phonons' mean energy is 65 meV, and so the Huang–Rhys factor is 16. That makes the band 0.62 eV wide at half its height in the cold, and 0.67 eV at 300 K. The two states' parabolas cross 1.6 eV up, which is the classical barrier to capture without light. Any error in HSE06's gap passes into these energies.", "At a charge of +6 at least one starting structure didn't settle, or rearranged the whole cell, and is left out. Where Cr has a partly filled d or f shell, its levels are less sure, since its starting structures and spins come from semilocal functionals, and a hybrid too can misplace such a shell. No run was made at a negative charge, since the search stops where PBEsol shows no level of the defect's own for more electrons, so such a state isn't ruled out. That near the valence-band top, and at so high a charge, (+6/+4) may not lie in the gap at all, given the error of the correction for the cell's size. At a charge of +6 the correction for the cell's size is 3.2 eV. It takes the charge as a point, and hasn't been tested here at so high a charge, so what rests on that state is less sure than usual.", "No functional gave this defect settled charges or levels, so there are none to compare.", "Across a series of dopants between the atoms in this crystal, r²SCAN and HSE06 agree on the trend of the levels that both give as values. Among 10 dopants, 40 pairs of those levels have the same charges and lie at least 5% of the gap apart in some functional, and both put 40 of these pairs in the same order. That leaves out any level that one of them doesn't settle, on which they may agree less. On whether a dopant can turn positive, negative, both or neither anywhere in the gap, they agree for 10 of the 10 whose stable charges both give. DD-RSH-CAM has too few of those levels to be compared.", "The remaining notes are on the crystal's structure and ground state.", "The crystal lies 17 meV per atom above another structure of this formula, a measured one (COD 2300296) in space group P2_1/c."]}, "run_times": {"this_property": ["Our DFT code, r²SCAN single point (12 atoms, 72 k-points): 4 s on 4 vCPUs (AMD EPYC).", "Our DFT code, HSE06 single point with band energies (12 atoms, 36 k-points, bands at 8 k-points): 55 s on 16 vCPUs (Intel Xeon).", "Our DFT code, r²SCAN single point with band energies (12 atoms, 128 k-points, bands at 4 k-points): 6 s on 4 vCPUs (AMD EPYC).", "Our DFT code, r²SCAN DFPT Γ-point phonons, permittivity and Born charges with their ground state (12 atoms, 72 k-points, further k-points of its own for the field's response): 13 s on 16 vCPUs (AMD EPYC).", "pydefect, finite-size charge corrections, 66 runs: 2 to 4 s each on 4 vCPUs (AMD EPYC), summing to 2.8 min.", "Its runs, timed or not, include those on the perfect crystal, and the semilocal search for the defect's structures."]}}